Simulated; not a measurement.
{"formula": "SrAu2Zn2In", "space_group": "P-3m1", "property": "optical response and colour of a metal", "method": {"name": "r²SCAN", "program": "dft", "known_error": "In our tests on 21 metals, its reflectance near 633 nm missed the measured one by 4 percentage points in the median, but by 19 to 28 in copper, TiN and AuAl₂, and in an earlier test by 38 in VN."}, "notes": ["The spectrum is that of independent particles, without local fields or spin–orbit coupling. The free electrons' damping isn't calculated, but taken as 0.1 eV. The transitions between bands are smeared by 0.1 eV, and their lifetimes, which would smooth peaks and dips, are left out.", "A reflectance is a flat surface's at normal incidence, and the colour is that of its mirror reflection in daylight. They and ε are means over polarisations. The film is free-standing and has that mean ε, and the sunlight is AM1.5G. The sphere is far smaller than the wavelength, and a value for a range is a mean over photon energy. The dip is the lowest clear local minimum from 390 to 750 nm, and its place is only rough.", "r²SCAN puts the filled d bands of Au too high, so any transitions from them begin too low, in a true metal by some tenths of an eV.", "The lowest plasmon is taken as the first energy at which ε₁ rises through zero with an ε₂ under 2, or under 5 if that zero is sharp. The strongest peak of energy loss can lie far higher. Over 8 eV ε₁ often grazes zero, so the plasmon can be many eV wide, and another zero could have counted. Its energy hasn't been tested against measurement."], "structure": {"cell": {"a": 4.485, "c": 7.446}, "sites": [["Sr", "1a", 0, 0, 0], ["Au", "2d", "1/3", "2/3", 0.2977], ["Zn", "2d", "1/3", "2/3", 0.7016], ["In", "1b", 0, 0, 0.5]], "relaxed_in": "r²SCAN", "starting_structure": "a calculated one from the Alexandria database"}, "values": {"unscreened_plasma_energy_of_free_electrons_eV": 6.38, "least_unscreened_plasma_energy_over_polarisations_eV": 3.21, "polarisation_of_plasmon_and_onset": "across c", "lowest_plasmon_eV": 10.78, "interband_onset_eV": null, "reflectance_percent": {"450 nm": 64, "550 nm": 72, "633 nm": 68, "650 nm": 68}, "permittivity_at_633_nm": {"ε1": -5.5, "ε2": 19}, "dip_in_reflectance": {"wavelength_nm": 460, "reflectance_percent": 63}, "interband_ε2": {"0.5 eV": 42, "0.75 eV": 26, "1 eV": 19, "1.25 eV": 16, "1.5 eV": 17, "2 eV": 19, "3 eV": 8.5, "5 eV": 3.7}, "plasmonic_quality_−ε1/ε2_at_633_nm": 0.29, "colour_CIELAB": {"L*": 87, "a*": -2, "b*": 4, "C*": 4}, "sunlight_absorbed_by_an_opaque_piece_percent": 30, "daylight_through_a_10_nm_film_percent": 24, "width_of_hyperbolic_range_eV": 0.34, "absorption_of_a_small_sphere_in_water_um2_per_um3": {"400 to 700 nm": 14, "700 to 1350 nm": 3.2}, "mean_interband_ε2_from_800_to_2500_nm": 22}, "ground_state": {"method": "r²SCAN", "program": "dft", "energy_above_hull_meV_per_atom": 47, "magnetic_order": "none"}, "notes_on_the_results": {"notes": ["The free electrons' plasma energy is 6.38 eV (7.5 across c and 3.2 along c). The plasmon is given for light polarised across c, where the crystal conducts best. With the transitions between bands, the lowest plasmon lies at 10.78 eV, where that polarisation's ε₁ rises through zero and ε₂, with the free electrons' part, is 1.3.", "Up to 8 eV, the mean ε₂ of the transitions between bands has a local peak of 20 at 2.1 eV. For light polarised across c, the ε₂ of the transitions between bands is already over 1 at 0.3 eV, the lowest energy that is looked at, so no onset is given. A clear window, in which it stays under 1 just above the plasmon, is looked for only where the plasmon lies under 5 eV.", "At 633 nm, by axis, ε is −17 + 15i across c and 19 + 26i along c. Depending on the polarisation, it reflects 76% across c and 53% along c, a contrast of 23 points.", "Between 0.5 and 5 eV, a small sphere of it in water absorbs with its most prominent peak at 4.21 eV, where its cross-section for each volume is 130 μm² per μm³ and ε is −3.2 + 2.6i for the polarisation that absorbs most. The sphere's plasmon needs ε₁ near −3.5 and a small ε₂.", "From 1.02 eV to 1.36 eV the crystal is hyperbolic: ε₁ is negative for one polarisation and positive for another, and in both larger in size than ε₂. The loss matters least at 1.16 eV, where ε is −42 + 20i across c and 14 + 10i along c. Its lower end is set by the positive ε₁, and just beyond it ε is 9.1 + 9.4i along c. Its upper end is set by the positive ε₁, and just beyond it ε is 14 + 14i along c. The next widest such range is from 1.45 to 1.71 eV."]}, "run_times": {"this_property": ["r²SCAN single point with independent-particle optics (6 atoms, 576 k-points, 87 bands, k·p interpolation between the k-points): 74 s on 4 vCPUs (AMD EPYC)."]}}